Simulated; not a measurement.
{"formula": "C26H24CoN2O12", "space_group": "P-1", "property": "refractive index and optical absorption", "method": {"name": "r²SCAN+rVV10 by independent particles, moved to HSE06's gap, without excitons, local fields, phonons or spin–orbit coupling", "program": "dft", "known_error": "We have no test on magnets, and in our tests on 54 other crystals with direct gaps over 1.2 eV, it missed the refractive index measured below the gap by 3% on average."}, "notes": ["The onsets share the error of HSE06's gap. In our tests on 44 magnetic insulators of 3d metals, HSE06 missed the measured gap, mostly an edge of absorption, by 0.7 eV on average, and was usually too wide.", "Coordinates of k are in the reciprocal axes of the conventional cell.", "The remaining notes are on the crystal's structure and ground state.", "Without a U, the gap in r²SCAN+rVV10 of a compound with moments on an open d shell can be several times too narrow.", "r²SCAN+rVV10 can choose the wrong magnetic order, or give one to a crystal that really has none."], "caution": "Some of these results are doubtful; see the notes after them.", "values": {"refractive_index_at_long_wavelengths": 1.71, "electronic_permittivity": 2.92, "refractive_index_at_589_nm": 1.74, "refractive_index_at_589_nm_by_polarisation": {"at 31° from a": 1.53, "at 44° from b": 1.77, "at 39° from c": 1.91}, "birefringence_at_long_wavelengths": 0.336, "birefringence_at_589_nm": 0.379, "abbe_number": 26, "onset_of_direct_absorption_at_1_per_μm_eV": 3.64, "onset_above_band_gap_eV": 0.17, "onset_of_direct_absorption_at_10_per_μm_eV": 5.2, "direct_absorption_at_589_nm_per_μm": 0, "efficiency_of_an_ideal_solar_cell_0.5_μm_thick_by_direct_absorption_percent": 0.8}, "structure": {"cell": {"a": 6.699, "b": 8.358, "c": 11.18, "alpha": 86.4, "beta": 90.3, "gamma": 83.95}, "sites": [["N", "2i", 0.0943, 0.8009, 0.8995], ["H", "2i", 0.077, 0.5419, 0.1763], ["H", "2i", 0.1341, 0.3267, 0.036], ["H", "2i", 0.1993, 0.7792, 0.2162], ["H", "2i", 0.2025, 0.0362, 0.6198], ["H", "2i", 0.2457, 0.6114, 0.5004], ["H", "2i", 0.3045, 0.8594, 0.3592], ["H", "2i", 0.2917, 0.4088, 0.3502], ["H", "2i", 0.3329, 0.9071, 0.8242], ["H", "2i", 0.3071, 0.0493, 0.1381], ["H", "2i", 0.3462, 0.094, 0], ["H", "2i", 0.4052, 0.706, 0.6747], ["H", "2i", 0.4349, 0.7471, 0.2101], ["Co", "1a", 0, 0, 0], ["C", "2i", 0.0137, 0.3251, 0.1004], ["C", "2i", 0.0202, 0.5539, 0.8212], ["C", "2i", 0.1712, 0.5619, 0.736], ["C", "2i", 0.1892, 0.2133, 0.8087], ["C", "2i", 0.1935, 0.2756, 0.68], ["C", "2i", 0.2056, 0.4394, 0.6474], ["C", "2i", 0.2121, 0.1623, 0.5941], ["C", "2i", 0.2413, 0.485, 0.5277], ["C", "2i", 0.2431, 0.8069, 0.8203], ["C", "2i", 0.2507, 0.2089, 0.4752], ["C", "2i", 0.2649, 0.3713, 0.4426], ["C", "2i", 0.2846, 0.0871, 0.3844], ["C", "2i", 0.2841, 0.693, 0.7368], ["O", "2i", 0.037, 0.1457, 0.8438], ["O", "2i", 0.278, 0.9374, 0.4266], ["O", "2i", 0.2929, 0.0143, 0.0567], ["O", "2i", 0.3196, 0.737, 0.2632], ["O", "2i", 0.3197, 0.1259, 0.2793], ["O", "2i", 0.3419, 0.2251, 0.8715]], "relaxed_in": "r²SCAN+rVV10", "starting_structure": "a measured one from the Crystallography Open Database"}, "ground_state": {"method": "r²SCAN+rVV10", "program": "dft", "energy_above_hull_meV_per_atom": 161, "magnetic_order": "ferromagnetic", "kind_of_order_is_decided_in_this_method": false}, "notes_on_the_results": {"notes": ["Every transition is moved up by 1.92 eV, which makes the least direct gap 3.48 eV, as in HSE06. That is also its band gap, to within 0.02 eV.", "The transition across r²SCAN+rVV10's least direct gap, at the zone-boundary point k = (0.5, 0.5, 0), is forbidden or nearly so: its Kane energy 2|p|²/m is under 0.01 eV. The first transition at that point whose mean Kane energy is 1 eV or more lies 1.97 eV higher.", "Some polarisation reaches 1 per μm at 3.60 eV, and at 5.24 eV all of them do, a spread of 1.64 eV. The first polarisation lies at 39° from b and the last at 16° from a, 88° apart. In between, the strongest absorption falls back to 0.02 per μm, at 4.78 eV.", "Up to 10 eV, the mean ε₂, smoothed, has peaks of 0.43 at 3.8 eV, 3.9 at 5.7 eV, 3.0 at 7.0 eV and 1.8 at 8.8 eV.", "The shift exceeds the gap that it corrects, so the strength of the absorption near the edge is uncertain. Where that absorption is strong, the index is uncertain too, even at long wavelengths. In a magnet one shift for all transitions is crude, and those within an ion's own shell, which colour many such crystals, are missing. Local fields would lower the index and the absorption most for light polarised perpendicular to its chains.", "The remaining notes are on the crystal's structure and ground state.", "Its volume ends 5% smaller than in the measured structure from which it began. The calculation leaves out thermal and zero-point expansion.", "The magnetic order is undecided, since the lowest states are too close to rank with confidence."]}, "run_times": {"this_property": ["HSE06 single point with band energies (65 atoms, 12 k-points, bands at 6 k-points, spin-polarised): 85 s on 32 vCPUs (AMD EPYC).", "r²SCAN+rVV10 single point with independent-particle optics, 2 runs (65 atoms, 72 k-points, spin-polarised): 6.7 min (1 k-point for the optics, 89 empty bands) and 60 min (158 empty bands) on 16 vCPUs (AMD EPYC).", "Together these used 19 vCPU-hours."]}}